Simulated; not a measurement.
{"material": "amorphous Ge₄₀Ga₂₆Se₃₄", "nominal_atomic_percent": {"Ga": 26.0, "Ge": 40.0, "Se": 34.0}, "how_its_cells_were_made": "A learned potential (a NEP) cooled 6 melts of about 100 atoms (starting temperature 1200 K) at 0.7 K/ps, under 0.3 GPa, and another, PET-MAD, annealed them. VASP, in r²SCAN+rVV10 without spin, then relaxed each glass's atoms and volume at 0 K. The melts were cooled under a load, which was chosen to bring six trial glasses near their measured densities. So fast a quench leaves more disorder than a real glass has, and the composition may really crystallise or unmix.", "cell": "Number 5 of 6. One cell's values scatter about the glass's.", "atoms_in_the_cell": {"Ga": 26, "Ge": 40, "Se": 34}, "structure": {"method": "A learned potential's quench, last relaxed in r²SCAN+rVV10 by our DFT code.", "cubic_cell_side_angstrom": 13.521, "positions_angstrom": {"Ga": [[6.75, 8.77, 9.07], [6.41, 1.42, 11.44], [12.33, 5.48, 6.09], [10.9, 2.06, 9.4], [3.03, 7.97, 10.84], [6.54, 11.3, 3.53], [6.3, 4.31, 0.16], [13.22, 0.67, 11.62], [5.84, 13.38, 4.41], [6.25, 11.65, 11.3], [8.73, 4.34, 11.43], [7.08, 3.49, 4.02], [13.06, 13.29, 7.66], [4.52, 1.04, 1.34], [2.52, 11.34, 5.28], [2.14, 9.95, 0.48], [9.56, 9.31, 6.55], [12.34, 12.04, 4.57], [10.96, 12.52, 10.1], [11.3, 5.88, 0.66], [12.31, 5.52, 10.15], [6.14, 2.72, 8.09], [0.19, 7.11, 2.82], [0.15, 9.04, 12.87], [3.13, 1.94, 8.87], [12.73, 7.64, 9.1]], "Ge": [[1.08, 5.26, 11.38], [12.43, 0.92, 4.1], [7.81, 8.06, 12.92], [3.65, 8.1, 13.34], [8.99, 10.93, 3.26], [4.1, 3.27, 0.46], [1.98, 3.45, 12.76], [2.17, 10.54, 2.9], [3.67, 13.02, 8.0], [9.42, 5.86, 8.41], [5.88, 8.47, 0.8], [11.3, 9.54, 12.78], [11.95, 4.01, 2.14], [3.39, 6.58, 1.94], [9.91, 5.49, 5.96], [5.96, 9.87, 5.51], [5.75, 6.96, 2.72], [0.66, 3.16, 1.33], [5.33, 6.23, 6.68], [5.67, 3.96, 5.92], [2.73, 4.22, 2.33], [2.72, 13.05, 2.18], [0.62, 0.91, 2.27], [12.97, 3.31, 9.37], [6.48, 7.56, 5.0], [0.13, 3.71, 7.12], [13.12, 10.68, 2.77], [10.07, 10.35, 10.77], [13.41, 13.15, 0.27], [10.47, 2.17, 3.04], [9.97, 7.91, 0.53], [9.78, 8.62, 2.88], [4.37, 9.31, 9.22], [2.55, 4.0, 7.28], [2.81, 6.52, 7.54], [11.79, 11.36, 0.82], [6.06, 0.32, 7.96], [7.74, 9.69, 11.1], [1.33, 2.21, 10.67], [8.95, 7.49, 4.94]], "Se": [[13.47, 12.4, 9.92], [2.18, 12.35, 13.3], [3.07, 5.7, 10.01], [0.33, 1.49, 6.09], [6.59, 1.5, 2.72], [7.38, 5.21, 2.19], [3.46, 3.47, 4.96], [8.78, 3.45, 9.11], [0.8, 8.97, 10.47], [7.49, 13.35, 9.89], [6.93, 6.39, 8.55], [0.11, 6.74, 0.42], [5.5, 10.69, 1.48], [7.47, 10.35, 7.39], [5.88, 13.31, 13.08], [10.93, 9.31, 8.67], [10.11, 11.44, 5.39], [9.34, 3.28, 5.05], [11.02, 4.68, 12.06], [10.62, 0.09, 7.9], [12.11, 8.66, 3.74], [0.01, 7.42, 6.85], [4.05, 11.39, 10.39], [3.53, 0.03, 5.28], [9.81, 12.49, 1.64], [10.73, 0.95, 11.57], [13.36, 5.0, 3.91], [5.04, 3.06, 10.33], [7.98, 2.64, 12.95], [7.49, 0.19, 6.09], [0.27, 11.28, 6.44], [3.81, 9.68, 6.72], [6.93, 5.97, 11.91], [2.27, 7.84, 3.73]]}}, "density": {"method": "The volume that VASP's r²SCAN+rVV10 gave after the learned potential's quench.", "known_error": "It was about 4% under the measured density in 32 chalcogenide glasses and films.", "g_per_cm3": 4.97}, "thermal_conductivity": {"method": "Calculated by the harmonic theory of Allen and Feldman, in r²SCAN+rVV10 without spin, by our plane-wave PAW DFT code. That relaxed the cell's atoms again at its volume, to 0.003 eV/Å, and found its force constants by perturbation theory, at 420 eV and Γ. They were interpolated to 4×4×4 wavevectors. The long-ranged forces of the Born charges are left out in this cell, where the filled and empty levels at that k-point, which may be a defect's, lie within 0.5 eV, and the levels there are smeared by 0.05 eV. A mode's diffusivity sums its couplings to the others by the heat flux, and we gave that sum's delta function a Gaussian's standard deviation of 0.53 meV, which is four spacings of the lower half of the modes. The modes have Bose–Einstein statistics, and the structure is frozen at every temperature. Anharmonicity, the long free paths of sound waves, any electrons' heat and a film's interfaces are left out.", "known_error": "It usually reads low, and it failed its check on changes. For about 35 chalcogenide glasses and films at room temperature, it gave a median of about 0.75 of the measured value, and 0.6 to 1.15 for eight in ten. Most bulk selenides read about 0.7, as did Ge₂Sb₂Te₅, the best-measured film, while one laboratory's films and two Te-rich glasses mostly read high. It followed the changes among bulk Ge–Ga–Se glasses, but among like tellurides it did worse than assuming none. Other temperatures are unchecked, and many such glasses soften or crystallise below 600 K.", "at_300_k_w_per_m_k": 0.282, "along_x_y_and_z_at_300_k_w_per_m_k": [0.254, 0.29, 0.301], "by_temperature_w_per_m_k": {"100 K": 0.239, "150 K": 0.263, "200 K": 0.273, "250 K": 0.279, "300 K": 0.282, "400 K": 0.285, "500 K": 0.286, "600 K": 0.287}}, "run_times": ["r²SCAN+rVV10 relaxation, perturbation theory and Allen–Feldman sums in our DFT code (100 atoms): 2,689 s on 16 vCPUs (AMD EPYC)."]}